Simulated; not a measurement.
{"formula": "RhPt2Ge4", "space_group": "C2/m", "property": "Bader charges", "method": {"name": "r²SCAN, with Bader's analysis of the density", "program": "our DFT code", "known_error": "In our tests on over 100 crystals, our DFT code's and VASP's mean charges of an element differed by 0.01 e in the median, and by about 0.3 e at most, in perchlorates, where our DFT code's match a calculation with all the electrons."}, "notes": ["Sites are numbered by element in the order of the structure's list, and are given only where an element's atoms differ by 0.05 e or more.", "A Bader charge is not an oxidation state: in a salt it's usually smaller, and in an alloy it also counts how the atoms share the space.", "Our own script averages the atoms' charges, and gives any maximum of the density on a bond between two like atoms of a non-metal or metalloid to those atoms.", "Electrons between the atoms, as in an electride, count as an atom's unless the density has a maximum there.", "The values leave out spin–orbit coupling."], "values": {"mean_charges_e": {"Rh": -0.47, "Pt": -0.77, "Ge": 0.5}, "charges_of_unlike_sites_e": {"Ge1": 0.44, "Ge2": 0.56}, "mean_basin_volumes_Å3": {"Rh": 17.2, "Pt": 19.9, "Ge": 15.2}}, "structure": {"cell": {"a": 12.219, "b": 3.427, "c": 6.262, "beta": 116.08}, "sites": [["Rh", "2a", 0, 0, 0], ["Pt", "4i", 0.2592, 0, 0.3054], ["Ge", "4i", 0.087, 0, 0.4443], ["Ge", "4i", 0.3595, 0, 0.0321]], "relaxed_in": "r²SCAN", "starting_structure": "a calculated one from the Alexandria database"}, "ground_state": {"method": "r²SCAN", "program": "our DFT code", "energy_above_hull_meV_per_atom": 49, "magnetic_order": "none"}, "run_times": {"this_property": ["Our DFT code, r²SCAN single point with Bader charges (7 atoms, 768 k-points): 13 s on 16 vCPUs (AMD EPYC)."]}}